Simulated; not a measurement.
{"formula": "GeSiO4", "space_group": "I-4", "property": "large polarons", "method": {"name": "r²SCAN, by Fröhlich's model and Feynman's solution of it, from the band masses, the Born charges and the vibrations at Γ", "program": "dft", "known_error": "In our tests on six simple semiconductors and halides, the electrons' coupling lay within 20% of the value that follows from measurements in five (listed by Devreese, arXiv:cond-mat/0004497) and was half of it in CuCl (whose measured phonon we took from memory), and holes, edges of d or f bands and compounds of Pb, Bi or Po weren't tested."}, "notes": ["Masses are in electron masses, at the polar phonons' energy from each band edge, and α is the Fröhlich coupling. The model leaves out short-range forces, which can trap a carrier whatever its α.", "Here k is in the reciprocal vectors of the cell that is given.", "The remaining notes are on the crystal's structure and ground state.", "The gap in r²SCAN is typically 20 to 30% too narrow, by our tests."], "values": {"electron_frohlich_coupling": 1.88, "electron_polaron_binding_meV": 157, "electron_polaron_mass_m_e": 0.77, "hole_frohlich_coupling": null, "hole_polaron_binding_meV": null, "hole_polaron_mass_m_e": null, "mean_longitudinal_polar_phonon_meV": 82}, "structure": {"cell": {"a": 4.965, "c": 7.439}, "sites": [["Ge", "2a", 0, 0, 0], ["Si", "2c", 0, 0.5, 0.25], ["O", "8g", 0.1288, 0.2606, 0.1294]], "relaxed_in": "r²SCAN", "starting_structure": "a calculated one from the Alexandria database"}, "ground_state": {"method": "r²SCAN", "program": "dft", "energy_above_hull_meV_per_atom": 50, "magnetic_order": "none"}, "notes_on_the_results": {"notes": ["ε∞ is 2.37 and ε₀ is 4.31, and 1/ε∞ − 1/ε₀, as a mean over directions, is 0.189. The longitudinal polar modes that screen most lie between 44 and 138 meV. One mean stands for them only roughly.", "Electrons, at Γ: the conductivity mass is 0.54, and α uses ⟨√m⟩² = 0.54. Summed over the polar modes, α is 1.88, and with a mean phonon of 82 meV the length √(ħ/2mω) is 9.3 Å. The polaron is bound by 157 meV, and its mass is 0.77.", "Holes, at a point near k = (0.37, 0.28, 0.02): the conductivity mass is 7.8, and α uses ⟨√m⟩² = 9.2. Summed over the polar modes, α is 7.75, and with a mean phonon of 82 meV the length √(ħ/2mω) is 2.3 Å. The polaron is bound by 757 meV, and its mass is 320. By direction and band, the masses run from about 4.3 to 17 or more, so one mass stands for them only roughly. The polaron's binding and mass are unsure, since so strongly coupled a carrier may well trap itself and hop, which a large polaron's model doesn't describe. None of these numbers for the holes counts as a value, since in r²SCAN another valley at the zone-boundary point k = (0.5, 0, 0.5), or a flat stretch of the band, lies within 0.05 eV of their edge, and the model leaves that out."]}, "run_times": {"this_property": ["r²SCAN DFPT Γ-point phonons, permittivity and Born charges with their ground state (6 atoms, 5×5×5 k-mesh, further k-points of its own for the field's response): 17 s on 4 vCPUs (Intel Xeon 6975P-C).", "r²SCAN single point with band energies, 6 runs (6 atoms, 5×5×5 k-mesh): from 4 s (bands at 3 k-points) to 16 s (bands at 393 k-points) on 4 vCPUs (AMD EPYC), summing to 44 s.", "Together these used 4.1 vCPU-minutes."]}}